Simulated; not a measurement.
{"formula": "PdTe2", "space_group": "P-3m1", "property": "the paramagnet's gap, local moments and mass enhancement, from its d electrons' repulsion", "method": {"name": "DFT+DMFT, starting from the crystal as relaxed in r²SCAN+rVV10", "program": "w2dynamics 1.1.5; Quantum ESPRESSO 7.5; TRIQS 4.0.2", "settings": {"double_counting": "fixed", "bands": "pbesol", "kelvin": 600, "anion_u": true}, "run_in": "PBEsol+DMFT at 600 K with a fixed double counting", "by_quantity": ["band gap, Sommerfeld coefficient: PBEsol+DMFT at 600 K with a fixed double counting, paramagnetic"], "in_general": "Dynamical mean-field theory solves open d shells' density–density repulsion by quantum Monte Carlo, without magnetic order, spin–orbit coupling or correlations between atoms. It starts from DFT, with a fixed U lowering anions' p levels. U is from linear response (±0.5 eV), and J 70% of the atom's. Gaps are mostly within 1 eV of measurement (Fe₂O₃'s is nearly doubled), γ within about threefold. Some Mott insulators stay metallic. This calculation starts from PBEsol's bands. In our tests its gaps on r²SCAN's and PBEsol's bands differed by up to about 0.8 eV, either way. On r²SCAN's its γ was lower in 9 of 10 metals, typically by 15%, and so further below measurement in 8. On r²SCAN's bands over a third of the high-spin oxides of Mn, Fe and Co didn't settle, and so got no values. On PBEsol's, the fluoride MnF₂'s gap is 2 to 4 eV too narrow. Quantum ESPRESSO gives the bands and U. TRIQS gives the orbitals and lattice sums, and w2dynamics the Monte Carlo, which TRIQS repeats. Our own scripts run the loop, fit the self-energy, and derive gaps, masses and γ.", "caveats": ["Peaks that lie over 1 eV away are rough, and may merge.", "A broad band may give none, though it holds many states. A lasting moment is the square root of the spin's correlation over an imaginary time of ħ/2kT.", "Hund's coupling, the double counting and the use of a U on anions were chosen here to suit measured gaps, masses and heat capacities, perhaps including this crystal's."]}, "notes": ["DFT+DMFT of the paramagnet at 600 K, by w2dynamics and TRIQS on Quantum ESPRESSO's PBEsol bands without spin. The p levels are lowered by a fixed U, from linear response in other compounds: 2 eV on Te. The d shells have U from linear response and J at 70% of the free atom's: 5.3 and 0.70 eV for Pd. The double counting is fixed at the bands' own d counts, which holds the shells near those, in place of the density's feedback."], "structure": {"cell": {"a": 4.052, "c": 5.161}, "sites": [["Pd", "1a", 0, 0, 0], ["Te", "2d", "1/3", "2/3", 0.2658]], "relaxed_in": "r²SCAN+rVV10", "starting_structure": "a measured one from the Crystallography Open Database"}, "values": {"paramagnet's_state_by_DMFT_(insulator_semimetal_bad_metal_damped_metal_or_Fermi_liquid)": "Fermi liquid", "paramagnet's_gap_by_DMFT_in_eV": 0, "magnetic_ions'_share_of_the_states_at_the_poorer_edge_of_the_gap_by_DMFT_taken_as_0_if_there_is_no_gap_or_a_wide_band_sets_it_in_%": 0, "mass_enhancement_by_DMFT": 1.0, "electronic_heat_capacity_coefficient_γ_by_DMFT_per_formula_unit_in_mJ/(mol_K²)": 3.4, "paramagnet's_largest_lasting_local_moment_along_one_axis_by_DMFT_in_μB": 0.0, "largest_instantaneous_local_moment_along_one_axis_by_DMFT_in_μB": 0.81}, "notes_on_the_results": {"notes": ["The paramagnet has no gap. Within a few kT of the Fermi level it has 0.50 states per eV per atom, against 0.50 in the bands. Its quasiparticles are 1.02 times as heavy as band electrons. Without that mass, but shifted by the self-energy and interpolated onto a finer mesh, their bands would have 0.47 states per eV per atom over about 0.1 eV at the Fermi level, or 1.4 per formula unit. With the mass, that gives a γ of 3.4 mJ/(mol K²) per formula unit, or 1.1 per atom, to which phonons would add. Those shifted bands' states are 19% Pd d, and the mass is the mean over them of each orbital's own, which is 1 − Im Σ/ω at the first Matsubara frequency, with 1 for the rest. With neither the mass nor the shift, the same sum gives 1.4 states per eV per formula unit, and a γ of 3.3. The quasiparticles are long-lived, with no lasting moment of over 1.0 μB, so it is a Fermi liquid. Their scattering rate, as a half-width, is under 0.05 kT.", "Pd's d shell holds 9.31 electrons with its share of the bonds (9.20 in the bands), and that number fluctuates by ±0.66. Electrons in each orbital, lowest level first, with its mass enhancement (x lies along a, and z at right angles to a and b): t₂g (dz²) 1.97 (1.08); t₂g 1.98 (1.08) × 2; eg 1.69 (1.10) × 2.", "Pd's moment is 0.81 μB at any instant, as a root mean square along one axis, and 0.03 μB of that lasts rather than being screened. Independent electrons with these occupations would have 0.77 μB at any instant. Its d states peak at about −3.6 eV from the Fermi level. Peaks that lie over 1 eV away are rough, and may merge. A broad band may give none, though it holds many states. A lasting moment is the square root of the spin's correlation over an imaginary time of ħ/2kT. In a Fermi liquid it shrinks on cooling, and under about 0.15 μB it can't be told from zero."]}, "run_times": {"this_calculation": ["Quantum ESPRESSO, DFPT@PBEsol linear-response Hubbard U with its ground state (3 atoms, 1 perturbed atom, coarse k- and q-meshes): 45 s on 16 vCPUs (AMD EPYC)."]}}